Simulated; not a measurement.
{"formula": "MgAlCrS4", "space_group": "Imma", "property": "electric field gradients and quadrupole couplings", "method": {"name": "r²SCAN", "program": "dft", "known_error": "In our tests on 74 crystals, none a known magnet or with a U, 83 quadrupole couplings lay typically 10% from the measured ones, but small ones can be far off, and in four salts with nearly degenerate d orbitals Fe's Mössbauer splittings were mostly 1.6 to 3 times too large."}, "notes": ["The gradients are for atoms at rest. Vzz is the tensor's principal value of largest size. A coupling is the size of eQVzz/h, for the isotope's tabulated quadrupole moment Q (Stone, IAEA, INDC(NDS)-0833, 2021). A site's number counts its element's sites in the structure's order.", "The gradients are those of the magnetic state, whose order, uneven filling of the orbitals or slight distortion can give a site a gradient or an asymmetry that the structure's symmetry forbids. Where it makes a site's atoms differ, the largest is given. An NQR line leaves out the hyperfine field of that order, which would split it.", "The remaining notes are on the crystal's structure and ground state.", "r²SCAN can choose the wrong magnetic order, or give one to a crystal that really has none."], "caution": "Some of these results are doubtful; see the notes after them.", "values": {"sites": {"Mg": {"Vzz_1e21_V_per_m2": 0.131, "asymmetry": 0.63, "isotope": "25Mg", "quadrupole_coupling_size_MHz": 0.631, "highest_NQR_line_MHz": 0.177}, "Al": {"Vzz_1e21_V_per_m2": -0.32, "asymmetry": 0.03, "Vzz_axis": "at 50° to its shortest bond (to S)", "isotope": "27Al", "quadrupole_coupling_size_MHz": 1.12, "highest_NQR_line_MHz": 0.336}, "Cr": {"Vzz_1e21_V_per_m2": -0.76, "asymmetry": 0.4, "isotope": "53Cr", "quadrupole_coupling_size_MHz": 2.77, "highest_NQR_line_MHz": 1.42}, "S1": {"Vzz_1e21_V_per_m2": -1.53, "asymmetry": 0.82, "isotope": "33S", "quadrupole_coupling_size_MHz": 2.58, "highest_NQR_line_MHz": 1.43}, "S2": {"Vzz_1e21_V_per_m2": -1.7, "asymmetry": 0.04, "isotope": "33S", "quadrupole_coupling_size_MHz": 2.85, "highest_NQR_line_MHz": 1.42}}}, "structure": {"cell": {"a": 7.168, "b": 7.218, "c": 10.189}, "sites": [["Mg", "4e", 0, 0.25, 0.6266], ["Al", "4c", 0.25, 0.25, 0.25], ["Cr", "4a", 0, 0, 0], ["S", "8h", 0, 0.0246, 0.2379], ["S", "8i", 0.2263, 0.25, 0.013]], "relaxed_in": "r²SCAN", "starting_structure": "a calculated one from the Materials Project"}, "ground_state": {"method": "r²SCAN", "program": "dft", "energy_above_hull_meV_per_atom": 5, "magnetic_order": "antiferromagnetic"}, "notes_on_the_results": {"notes": ["Among the atoms of Al, Vzz lies along 2 different directions.", "By Löwdin's projections, Al's p orbital along the axis of Vzz holds 0.57 electrons, and the two across it 0.57 each on average. These counts move charge from anions to cations, so they compare only between sites with like neighbours, and to about 0.03 electron. In our tests an imbalance of under 0.2 electron followed the gradient poorly.", "Where the asymmetry is near 1, Vzz's sign and axis say little.", "The remaining notes are on the crystal's structure and ground state.", "Without a U, the gap in r²SCAN of a compound with moments on an open d shell can be several times too narrow."]}, "run_times": {"this_property": ["r²SCAN single point with electric field gradients (28 atoms, 72 k-points, spin-polarised): 49 s on 16 vCPUs (AMD EPYC).", "r²SCAN single point (28 atoms, 72 k-points, spin-polarised): 58 s on 16 vCPUs (AMD EPYC).", "Together these used 29 vCPU-minutes."]}}